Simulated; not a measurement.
{"formula": "SnO2", "space_group": "P4_2/mnm", "property": "an insulator's band gap by Slater's half-occupation idea, a semilocal stand-in for GW", "method": {"name": "the DFT-1/2 method, starting from the crystal as relaxed in r²SCAN", "program": "VASP 6.6.1; Quantum ESPRESSO 7.5 for the free atoms' tabulated potentials", "run_in": "PBEsol-1/2", "in_general": "Ferreira, Marques and Teles's method (2008) adds to PBEsol the change in an atom's potential on losing half an electron, cut off to give the widest gap. It is self-consistent, without spin–orbit coupling. Against Tran and Blaha's measured gaps (2017), ours average 0.3 eV too wide for 32 semiconductors (at worst 1.0), and too narrow for five wide-gap oxides (0.5), seven wide-gap halides (1.0), and copper(I) oxide and halides (0.9). Quantum ESPRESSO's atomic code gives that change in the potential, and VASP the levels. Our own scripts trim the change, add it to the PAW data, choose the shells and radii, and find the band edges.", "caveats": ["Its base functional and its rule for d shells were kept here partly because the alternatives overshot measured gaps further, and this crystal may have been among those compared."]}, "structure": {"cell": {"a": 4.76, "c": 3.201}, "sites": [["Sn", "2a", 0, 0, 0], ["O", "4f", 0.3059, 0.3059, 0]], "relaxed_in": "r²SCAN", "starting_structure": "a measured one from the Crystallography Open Database"}, "values": {"band_gap_in_PBEsol-1/2_in_eV": 3.17, "excess_of_the_least_direct_gap_over_the_band_gap_in_PBEsol-1/2_in_eV": 0}, "notes_on_the_results": {"notes": ["Band gap in PBEsol-1/2, by VASP, on the structure that r²SCAN gave: 3.17 eV, direct, at Γ.", "In plain PBEsol, the valence top's projection on the atoms' orbitals is 100% O p. Half an electron was taken from O 2p.", "The radius was scanned on a coarser k-mesh, where plain PBEsol gives a gap of 0.99 eV. With O 2p's potential cut off at 1.24, 1.45 and 1.70 Å, the gap is 2.99, 3.16 and 2.71 eV, so 1.40 Å was taken, at the peak of a curve through those.", "With the correction, the projection is 100% O p at the valence top, and 71% Sn s and 27% O s at the conduction bottom.", "Band gap in r²SCAN itself, by our DFT code in the ground state: 1.77 eV, direct, at Γ."]}, "run_times": {"this_calculation": ["VASP, PBEsol-1/2 ground state and band-edge search, with the coarser runs that choose the correction (6 atoms, 175 k-points): 52 s on 16 vCPUs (AMD EPYC)."]}}